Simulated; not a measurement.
{"formula": "Ca2GeS4", "space_group": "Ama2", "property": "band gap", "method": {"name": "HSE06, without phonons or spin–orbit coupling, but for the values that name the coupling", "program": "dft", "known_error": "In our tests on 150 semiconductors to which it gave 1 to 4 eV, HSE06 missed the measured gap by 0.3 eV on average, and was up to about 1 eV too narrow in ionic ones."}, "notes": ["Coordinates of k are in the reciprocal axes of the conventional cell."], "caution": "The crystal's structure or ground state is in some doubt; see the notes after the results.", "structure": {"cell": {"a": 9.551, "b": 9.92, "c": 6.875}, "sites": [["Ca", "4a", 0, 0, 0], ["Ca", "4b", 0.25, 0.1893, 0.4501], ["Ge", "4b", 0.25, 0.2717, 0.9642], ["S", "4b", 0.25, 0.0736, 0.809], ["S", "4b", 0.25, 0.4321, 0.7389], ["S", "8c", 0.0621, 0.2716, 0.152]], "relaxed_in": "r²SCAN", "starting_structure": "a calculated one from the Open Quantum Materials Database"}, "values": {"band_gap_eV": 3.62, "gap_type": "direct", "valence_top_at": "zone-boundary point k = (0, 1, 0)", "conduction_bottom_at": "zone-boundary point k = (0, 1, 0)", "least_direct_gap_eV": 3.62, "band_gap_with_spin_orbit_eV": 3.62}, "ground_state": {"method": "r²SCAN", "program": "dft", "energy_above_hull_meV_per_atom": 40, "band_gap_eV": 2.9, "magnetic_order": "none"}, "notes_on_the_results": {"notes": ["Spin–orbit coupling doesn't change the gap in r²SCAN on this structure, and so is taken not to change HSE06's.", "The remaining notes are on the crystal's structure and ground state.", "The crystal lies 40 meV per atom above another structure of this formula, one from the Materials Project in space group Pnma."]}, "run_times": {"this_property": ["HSE06 single point (14 atoms, 32 k-points): 20 s on 16 vCPUs (AMD EPYC).", "r²SCAN+SOC single point with band energies (14 atoms, 32 k-points, with a search for the band edges over many further k-points): 53 s on 16 vCPUs (AMD EPYC).", "Together these used 19 vCPU-minutes.", "Of these, the runs added for a study of the band edges with spin–orbit coupling (methods run: r²SCAN+SOC) used 14 vCPU-minutes.", "A calculation may also rest on runs that weren't added for it."]}}